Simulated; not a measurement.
{"guest": "Nb", "face": "C54-TiSi₂(131)", "about": "Nb in place of Ti, from the face inwards. That bears on whether it gathers at the face of a growing film of TiSi2, or is buried in it. The face was cut from the crystal with a = 4.81, b = 8.27, c = 8.54 Å, with Si and Ti outermost.", "method": "Plane-wave PAW DFT in VASP 6.6.1, with its usual datasets at 450 eV. rev-vdW-DF2 made the structures, from the proposals of the learned potential PET-MAD. RPBE, BEEF-vdW and r²SCAN+rVV10 are single points on those, with all lengths scaled to each one's own lattice. The face is an ideal one, in a small cell with no other defect, and energies are electronic unless they say otherwise. The slab is Ti20Si40, 9.8 Å thick with its lowest 18 atoms held, in a cell of 0.74 nm² by 23.3 Å. Its k-mesh is 3×2 shifted for structures and 4×4 shifted for energies, which are extrapolated from a Gaussian smearing of 0.2 eV, and have a dipole correction. The slab's runs have no spin, and each state was tested for a magnet from one start in rev-vdW-DF2. Against rev-vdW-DF2's, lengths are +0.7% in RPBE, -0.1% in BEEF-vdW, -0.4% in r²SCAN+rVV10. The guest is counted from solid Nb, and the atom that it replaces from solid Ti, which needn't be in equilibrium with this compound.", "search": "One Ti atom was replaced in each of 4 of its planes. At each site, PET-MAD relaxed 32 starts up to 1.5 Å off the site, and DFT the lowest one or two that stayed within 2.4 Å of it and left the other atoms on theirs. Any structure in which whole planes of the film had slid was set aside, even if lower, since these values are for the unfaulted film. The guest may be lower between the atoms, on top of the face, or where a neighbour has filled the site, none of which is sought here, and nor is any barrier.", "known_errors": ["Our check against measurements, mostly quoted ones, had only lone atoms in pure metals, with no halogen and only two on a lattice site. It added the interstitials' zero-point energies. For the deepest H's energy against the enthalpy of solution in the bulk, in 14 cases (H), rev-vdW-DF2 was off by a mean 0.11 eV (24% of their mean size), and by 21% in the changes between them, which met our mark. The first figure is 42% in RPBE, 52% in BEEF-vdW and 23% in r²SCAN+rVV10. For the face's state against the deepest, beside the enthalpy of segregation, in 15 cases (C, S, Si and H), rev-vdW-DF2 was off by a mean 0.29 eV (23% of their mean size), and by 56% in the changes between them, which missed our mark. The first figure is 25% in RPBE, 25% in BEEF-vdW and 30% in r²SCAN+rVV10. Those on a lattice site were off by 0.70 eV (50%) and 0.75 eV (79%), against measurements that we had marked beforehand as weak.", "In random samples, the differences between a case's states and tops moved by a mean 0.01 eV (1% of their mean size) and at most 0.10 eV, in 174 cases, with two more k-points each way in rev-vdW-DF2. Lone atoms' formation energies then moved by a mean 0.01 eV (1% of their mean size) and at most 0.14 eV, in 171 cases. The Bader charges' grid wasn't tested.", "Our DFT code, a second code with its own datasets, differed on the energies between states and tops by a mean 0.02 eV (1% of their mean size) and at most 0.14 eV, in 122 cases, and in r²SCAN+rVV10 by a mean 0.02 eV (1% of their mean size) and at most 0.15 eV, in 122 cases. It didn't repeat the formation energies.", "On lattice sites, a larger slab moved those differences in rev-vdW-DF2 by a mean 0.11 eV (13% of their mean size) and at most 0.53 eV, in 18 cases, and the formation energies by a mean 0.09 eV (5% of their mean size) and at most 0.59 eV, in 20 cases.", "Between the atoms, a larger slab moved those differences in rev-vdW-DF2 by a mean 0.08 eV (4% of their mean size) and at most 0.37 eV, in 9 cases, and the formation energies by a mean 0.05 eV (4% of their mean size) and at most 0.20 eV, in 9 cases.", "With three times the starts, on the same potential, 1 of 119 states and 1 of 15 tops were new or over 0.05 eV lower."], "sites": [{"site_under_the_outermost_atoms_Å": 0.0, "the_guest_lies": "in the site", "formation_energy_eV": {"rev-vdW-DF2": 0.46, "RPBE": 0.37, "BEEF-vdW": 0.4, "r²SCAN+rVV10": 0.41, "range": "0.09 eV, 22% of their mean size", "signs": "agree"}, "energy_over_that_at_4.6_Å_eV": {"rev-vdW-DF2": 0.44, "RPBE": 0.43, "BEEF-vdW": 0.43, "r²SCAN+rVV10": 0.45, "range": "0.02 eV, 5% of their mean size", "signs": "agree"}, "in_rev-vdW-DF2": {"move_off_the_site_Å": 0.03, "height_over_the_clean_face's_outermost_atoms_Å": -0.06, "nearest_neighbours_Å": {"Si": [2.56, 2.58, 2.59, 2.69, 2.73, 2.76, 2.78], "Ti": [3.09, 3.19]}, "bader_charge_e": 0.7, "largest_move_of_a_film_atom_Å": 0.04, "it_and_its_neighbours_Å": "Nb 0.00 0.00 -0.06; Si -1.48 -2.01 -0.60; Si 0.59 2.45 -0.62; Si 1.51 -2.05 -0.53; Si 1.46 0.64 -2.22; Si -1.38 0.64 -2.33; Si 2.76 0.04 -0.01; Si -2.78 0.06 0.01; Ti 0.05 -1.40 -2.82; Ti -2.04 2.39 -0.62"}}, {"site_under_the_outermost_atoms_Å": 0.6, "the_guest_lies": "in the site", "formation_energy_eV": {"rev-vdW-DF2": 0.12, "RPBE": 0.02, "BEEF-vdW": 0.08, "r²SCAN+rVV10": 0.05, "range": "0.10 eV, of values near zero", "signs": "too near zero to tell"}, "energy_over_that_at_4.6_Å_eV": {"rev-vdW-DF2": 0.1, "RPBE": 0.09, "BEEF-vdW": 0.11, "r²SCAN+rVV10": 0.09, "range": "0.02 eV, of values near zero", "signs": "agree"}, "in_rev-vdW-DF2": {"move_off_the_site_Å": 0.02, "height_over_the_clean_face's_outermost_atoms_Å": -0.63, "nearest_neighbours_Å": {"Si": [2.55, 2.55, 2.59, 2.64, 2.67, 2.69, 2.72, 2.73], "Ti": [3.16, 3.18, 3.18]}, "bader_charge_e": 0.7, "largest_move_of_a_film_atom_Å": 0.06, "it_and_its_neighbours_Å": "Nb 0.00 0.00 -0.63; Si -0.82 -2.31 0.05; Si 0.65 -1.75 -2.37; Si 1.35 2.12 0.02; Si -1.46 2.11 -0.02; Si 2.67 0.05 -0.57; Si 1.42 0.63 -2.82; Si -2.72 0.01 -0.52; Si -1.39 0.67 -2.88; Ti 2.00 -2.37 -0.06; Ti -2.09 -1.71 -2.31; Ti 0.00 2.72 -2.29"}}, {"site_under_the_outermost_atoms_Å": 2.8, "the_guest_lies": "in the site", "formation_energy_eV": {"rev-vdW-DF2": 0.02, "RPBE": -0.07, "BEEF-vdW": -0.03, "r²SCAN+rVV10": -0.05, "range": "0.09 eV, of values near zero", "signs": "too near zero to tell"}, "energy_over_that_at_4.6_Å_eV": {"rev-vdW-DF2": 0.0, "RPBE": -0.01, "BEEF-vdW": -0.01, "r²SCAN+rVV10": -0.01, "range": "0.01 eV, of values near zero", "signs": "too near zero to tell"}, "in_rev-vdW-DF2": {"move_off_the_site_Å": 0.0, "height_over_the_clean_face's_outermost_atoms_Å": -2.82, "nearest_neighbours_Å": {"Si": [2.58, 2.59, 2.59, 2.6, 2.77, 2.77, 2.79, 2.79, 2.8, 2.82], "Ti": [3.12, 3.17, 3.22, 3.23]}, "bader_charge_e": 0.72, "largest_move_of_a_film_atom_Å": 0.05, "it_and_its_neighbours_Å": "Nb 0.00 0.00 -2.82; Si -1.46 2.07 -2.33; Si 1.45 2.05 -2.18; Si -0.67 -2.42 -2.19; Si 0.67 -1.73 -4.64; Si 2.77 0.02 -2.88; Si -2.77 -0.02 -2.81; Si 1.40 0.64 -5.15; Si -1.53 -0.61 -0.56; Si 1.44 -0.63 -0.50; Si -1.40 0.64 -5.19; Ti -0.07 1.41 -0.04; Ti 2.05 -2.35 -2.30; Ti 0.00 2.70 -4.58; Ti -2.09 -1.73 -4.59"}}, {"site_under_the_outermost_atoms_Å": 4.6, "the_guest_lies": "in the site", "formation_energy_eV": {"rev-vdW-DF2": 0.02, "RPBE": -0.07, "BEEF-vdW": -0.03, "r²SCAN+rVV10": -0.04, "range": "0.09 eV, of values near zero", "signs": "too near zero to tell"}, "in_rev-vdW-DF2": {"move_off_the_site_Å": 0.01, "height_over_the_clean_face's_outermost_atoms_Å": -4.58, "nearest_neighbours_Å": {"Si": [2.57, 2.58, 2.59, 2.59, 2.77, 2.77, 2.77, 2.79, 2.83, 2.84], "Ti": [3.2, 3.2, 3.23, 3.23]}, "bader_charge_e": 0.71, "largest_move_of_a_film_atom_Å": 0.06, "it_and_its_neighbours_Å": "Nb 0.00 0.00 -4.58; Si 0.70 2.40 -5.19; Si -1.41 -2.07 -5.19; Si 1.43 -2.09 -5.13; Si -0.67 1.72 -2.76; Si -2.77 0.01 -4.57; Si 2.77 0.01 -4.60; Si -1.44 -0.66 -2.31; Si 1.42 0.64 -6.90; Si -1.40 0.66 -6.95; Si 1.42 -0.67 -2.21; Ti 0.02 -1.41 -7.45; Ti -2.06 2.38 -5.16; Ti 0.00 -2.70 -2.81; Ti 2.09 1.73 -2.81"}}], "run_times": ["rev-vdW-DF2 single points on a crystal at several volumes in VASP, 3 runs (1 to 6 atoms): 382 to 784 s each on 16 vCPUs (AMD EPYC).", "RPBE single points on a crystal at several volumes in VASP, 3 runs (1 to 6 atoms): 25 to 281 s each on 16 vCPUs (AMD EPYC, Intel Xeon).", "BEEF-vdW single points on a crystal at several volumes in VASP, 3 runs (1 to 6 atoms): 380 to 917 s each on 16 vCPUs (AMD EPYC).", "r²SCAN+rVV10 single points on a crystal at several volumes in VASP, 3 runs (1 to 6 atoms): 96 to 1,004 s each on 16 vCPUs (AMD EPYC).", "a search with the learned potential PET-MAD, 5 runs (60 atoms): 54 to 69 s each on 16 vCPUs (AMD EPYC).", "rev-vdW-DF2 relaxation of a slab in VASP, with the learned potential PET-MAD choosing the steps, 6 runs (60 atoms): 414 to 1,246 s each on 16 vCPUs (AMD EPYC, Intel Xeon).", "rev-vdW-DF2 single point on a slab in VASP, with Bader's charges by critic2, 5 runs (60 atoms): 597 to 2,846 s each on 16 vCPUs (AMD EPYC, Intel Xeon).", "RPBE, BEEF-vdW and r²SCAN+rVV10 single points on a slab in VASP, 5 runs (60 atoms): 2,037 to 3,574 s each on 16 vCPUs (AMD EPYC, Intel Xeon).", "rev-vdW-DF2 test for spin in VASP, 5 runs (60 atoms): 1,106 to 2,554 s each on 16 vCPUs (AMD EPYC, Intel Xeon)."]}